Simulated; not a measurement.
{"formula": "ZnMn11O16", "space_group": "C222", "property": "band gap", "method": {"name": "HSE06, without phonons or spin–orbit coupling", "program": "dft", "known_error": "In our tests on 44 magnetic insulators of 3d metals, HSE06 missed the measured gap, mostly an edge of absorption, by 0.7 eV on average, and was usually too wide."}, "notes": ["Whether the gap is direct is left open, since the calculated cell is nearly 2 copies of a smaller one, whose bands it folds together.", "Excitations within a partly filled d shell can absorb light far below this gap.", "The remaining notes are on the crystal's structure and ground state.", "r²SCAN+U can choose the wrong magnetic order, or give one to a crystal that really has none."], "caution": "The crystal's structure or ground state is in some doubt; see the notes after the results.", "values": {"band_gap_eV": 2.74, "gap_type": null, "least_direct_gap_eV": null, "sizes_of_the_largest_moments_within_atomic_spheres_μB": {"Mn": 4.06}}, "structure": {"cell": {"a": 8.116, "b": 9.427, "c": 8.193}, "sites": [["Zn", "2a", 0, 0, 0], ["Mn", "2c", 0.5, 0, 0.5], ["Mn", "4k", 0.25, 0.25, 0.7502], ["Mn", "8l", 0.1239, 0.1241, 0.3731], ["Mn", "8l", 0.1264, 0.3757, 0.1234], ["O", "8l", 0.1107, 0.3832, 0.8884], ["O", "8l", 0.1123, 0.117, 0.6097], ["O", "8l", 0.1355, 0.1291, 0.1356], ["O", "8l", 0.1393, 0.3669, 0.359]], "relaxed_in": "r²SCAN+U (U = 1.7 eV on Mn)", "starting_structure": "a calculated one from the Materials Project"}, "ground_state": {"method": "r²SCAN+U", "program": "dft", "energy_above_hull_meV_per_atom": 0, "band_gap_eV": 1.4, "magnetic_order": "ferrimagnetic", "kind_of_order_is_decided_in_this_method": false}, "notes_on_the_results": {"notes": ["The remaining notes are on the crystal's structure and ground state.", "The magnetic order is undecided, since the lowest states are too close to rank with confidence.", "The gap depends on the order: in r²SCAN+U and on the same k-points, another state, with opposed spins and no net moment, has a gap that is 0.22 eV wider.", "In its magnetic order, a distortion shifts atoms by up to 0.02 Å, which is averaged out in the structure that is given."]}, "run_times": {"this_property": ["HSE06 single point with band energies (28 atoms, 30 k-points, bands at 6 k-points, spin-polarised): 2.1 min on 16 vCPUs (AMD EPYC 9R45)."]}}